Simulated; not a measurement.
{"formula": "MgZn7Se8", "space_group": "F-43m", "property": "a dopant's or impurity's charge states, levels and formation energy", "of": {"defect": "In on Mg's site"}, "series": ["Guests on Mg's site in MgZn7Se8 (F-43m)", "In on Mg's site in different crystals"], "results": {"r²SCAN": {"method": {"name": "r²SCAN supercell at one k-point, searched from several starting structures in PBEsol, corrected for its size, and set against HSE06's band edges, with the energies of the states that are stable or nearly so from a larger supercell of 128 atoms", "program": "VASP 6.6.1 for the supercells and the alignment of the band edges, and our DFT code for the host's permittivities, gap in HSE06 and competing phases, with our own scripts for the search, the relaxations and the size correction", "known_error": "As it's run here, 16 levels of single donors were 0.12 eV from measured ones on average, or 39% of their mean depth. It gave no value for 4 more, which may be the harder ones. The tests of the method as it's run here weren't blind: the calculation, and our rules for which values count, were refined after results on those cases had been seen, though nothing was fitted to them. With earlier builds and no larger supercell, a blind test missed our pass mark on 20 donors, whose depths were 0.15 eV from measured ones on average (75% of the mean depth). Formation energies were checked only for 8 interstitial 3d metals in Si, and were 0.43 eV (16%) from measured ones on average, and mostly too low.", "formation_energies": "They are VASP's, all lowered by 0.01 eV, which is our DFT code's difference from it on single points at a charge of +1, each with its own elements. That is because VASP's PAW files here are lighter."}, "values": {"host_band_gap_in_HSE06_eV": 2.5, "stable_charges": [1, 0], "transition_levels": [{"charges": "+1/0", "rests_on": "a hydrogen-like model with r²SCAN's band mass", "above_valence_band_eV": 2.47, "below_conduction_band_eV": 0.02, "kind": "shallow donor"}], "formation_energy_with_fermi_level_at_valence_band_top_eV": {"+1": -1.35, "0": 1.12, "-1": 4.11}, "formation_energy_with_fermi_level_in_mid_gap_eV": -0.11, "growth_for_these_energies": {"favours_the_defect": "most", "chemical_potentials_from_elements_at_0_K_eV": {"In": 0.0, "Mg": -1.58}, "in_equilibrium_with": ["the phases into which the crystal would decompose, in its place", "solid InSe from the Materials Project", "solid MgSe from the Materials Project"]}}, "bader_charges": {"method": "Bader's partition of r²SCAN's density in our DFT code, on VASP's structures and spins, in units of e. They are usually much smaller than formal charges.", "by_the_cell's_charge": {"+1": {"guest": 1.17, "atom_that_it_replaces": 1.64, "nearest_neighbours": [{"element": "Se", "count": 4, "mean_charge": -0.81, "in_the_perfect_crystal": -1.04}]}}}, "second_code": {"method": "Our DFT code repeated the stable states in r²SCAN as single points on VASP's structures and spins, with its own PAW files and its own energies of the elements. It then searched each for a lower electronic state, with the spin free and the atoms held. The structures, the band edges, any change in a larger supercell and any hydrogen-like estimate are taken from the first calculation, so those aren't checked.", "formation_energy_from_the_elements_in_mid_gap": {"VASP_eV": 1.48, "dft_eV": 1.48, "difference_as_percent": -0.4}, "search_by_charge": {"+1": "It found no state more than 0.05 eV lower."}}}, "HSE06": {"method": {"name": "HSE06 supercell at one k-point, with the atoms relaxed from where r²SCAN left them after a search in PBEsol, and corrected for its size, with r²SCAN's changes of energy in a larger supercell of 128 atoms", "program": "Our DFT code, after the semilocal runs in VASP 6.6.1, with our own scripts for the search, the relaxations and the size correction", "known_error": "As it's run here, 19 levels of single donors were 0.10 eV from measured ones on average, or 32% of their mean depth. It gave no value for 1 more, which may be the harder ones. The tests of the method as it's run here weren't blind: the calculation, and our rules for which values count, were refined after results on those cases had been seen, though nothing was fitted to them. With an earlier build of VASP, no larger supercell and the atoms held, a blind test missed our pass mark on 20 donors, whose depths were 0.13 eV from measured ones on average (59% of the mean depth)."}, "values": {"host_band_gap_eV": 2.5, "stable_charges": [1, 0], "transition_levels": [{"charges": "+1/0", "rests_on": "a hydrogen-like model with r²SCAN's band mass", "above_valence_band_eV": 2.47, "below_conduction_band_eV": 0.02, "kind": "shallow donor"}]}}, "DD-RSH-CAM": {"method": {"name": "DD-RSH-CAM supercell at one k-point, with the atoms relaxed from where r²SCAN left them after a search in PBEsol, and corrected for its size, with r²SCAN's changes of energy in a larger supercell of 128 atoms", "program": "Our DFT code, after the semilocal runs in VASP 6.6.1, with our own scripts for the search, the relaxations and the size correction", "known_error": "As it's run here, 20 levels of single donors were 0.15 eV from measured ones on average, or 50% of their mean depth, and mostly too deep. The tests of the method as it's run here weren't blind: the calculation, and our rules for which values count, were refined after results on those cases had been seen, though nothing was fitted to them. With an earlier build of VASP, no larger supercell and the atoms held, a blind test missed our pass mark on 17 donors, whose depths were 0.19 eV from measured ones on average (79% of the mean depth)."}, "values": {"host_band_gap_eV": 3.2, "stable_charges": [1, 0], "transition_levels": [{"charges": "+1/0", "rests_on": "a hydrogen-like model with r²SCAN's band mass", "above_valence_band_eV": 3.18, "below_conduction_band_eV": 0.02, "kind": "shallow donor"}]}}}, "agreement": "The functionals r²SCAN, HSE06 and DD-RSH-CAM agree that this defect can turn positive (a donor level), and that it is stable at a charge of +1 and 0. A level counts here however deep it is, and needn't dope the crystal. The one level that can be compared is (+1/0): r²SCAN, HSE06 and DD-RSH-CAM make it shallow by the same hydrogen-like model, and differ by under 1% of the gap. These results aren't independent: the hybrids start from r²SCAN's structures and spins, or from each other's, and try no other charge, and r²SCAN takes HSE06's band edges.", "formation_energy_from_the_elements_in_mid_gap": {"about": "The guest comes from its element at 0 K, and any atom that it replaces returns to its own, so no compound limits their chemical potentials. The Fermi level is in the middle of HSE06's gap, and each method has its own lowest charge there. The elements have r²SCAN's structures and magnetic orders in each method, but for weak moments and moves worth under 0.05 eV, and any change that r²SCAN found in a larger supercell is added in each. Unless it's noted otherwise, the r²SCAN and rev-vdW-DF2 values are VASP's, shifted by our DFT code's difference from it on single points in r²SCAN. The HSE06 value comes from the same code and supercells as its levels, with no dispersion forces. The rev-vdW-DF2 value comes from single points in VASP on r²SCAN's structures and spins, at each charge within 0.5 eV of the lowest in r²SCAN. HSE06's and rev-vdW-DF2's formation energies haven't been checked against measurements.", "r²SCAN": {"program": "VASP, shifted towards our DFT code", "charge": 1, "energy_eV": 1.48}, "HSE06": {"program": "our DFT code", "charge": 1, "energy_eV": 1.44, "by_charge_with_fermi_level_at_valence_band_top_eV": {"+1": 0.19}}, "rev-vdW-DF2": {"program": "VASP, shifted towards our DFT code", "charge": 1, "energy_eV": 1.57}, "agreement": {"on_the_sign": "they agree", "spread_eV": 0.13, "spread_as_percent_of_the_mean_size": 9}}, "explaining_quantities": {"about": "These are for the first supercell, and the charges that came out stable, except those whose energy is only an estimate. Each functional relaxes from the last one's structure, and stops once it's predicted to gain under 8 meV more (16 in r²SCAN, after its first step), so distances may be a few hundredths of an Å off its own minimum, or still the last one's. One k-point can split bonds that should be equal, by as much as 6% for a soft centre in a narrow gap, and so a splitting of that size doesn't show a real distortion. A guest's move off its site may be false too. Orbitals are Kohn–Sham ones at the supercell's one k-point, which misses the band edges, and count from that functional's own valence-band top with no correction for the cell's charge, so they aren't transition levels. The nearest atoms needn't all be bonded.", "host_band_edges_on_r²SCAN's_structure_with_the_mean_potentials_aligned": {"r²SCAN": {"valence_band_top_eV": 0.0, "conduction_band_bottom_eV": 1.95}, "HSE06": {"valence_band_top_eV": -0.34, "conduction_band_bottom_eV": 2.16}}, "host_static_permittivity_in_r²SCAN_principal_values": [9.2, 9.2, 9.2], "r²SCAN": {"moments_and_shares": "within VASP's atomic spheres", "nearest_atoms_of_the_replaced_atom_Å": {"Se": [2.52, 2.52, 2.52, 2.52]}, "by_charge": {"+1": {"nearest_atoms_Å": {"Se": [2.56, 2.57, 2.58, 2.59]}, "guest_off_its_site_Å": 0.02, "largest_move_of_a_host_atom_Å": 0.07, "the_cell's_moment_μB": 0, "highest_filled_orbital": {"eV": -0.17, "percent_on_the_guest": 0}, "lowest_empty_orbital": {"eV": 2.64, "percent_on_the_guest": 10}}}}, "HSE06": {"moments_and_shares": "Hirshfeld's and Voronoi's, in our DFT code", "nearest_atoms_of_the_replaced_atom_Å": {"Se": [2.52, 2.52, 2.52, 2.52]}, "by_charge": {"+1": {"nearest_atoms_Å": {"Se": [2.57, 2.57, 2.57, 2.57]}, "guest_off_its_site_Å": 0.02, "largest_move_of_a_host_atom_Å": 0.06, "the_cell's_moment_μB": 0, "highest_filled_orbital": {"eV": -0.19, "percent_on_the_guest": 0}, "lowest_empty_orbital": {"eV": 3.21, "percent_on_the_guest": 8}}}}, "DD-RSH-CAM": {"moments_and_shares": "Hirshfeld's and Voronoi's, in our DFT code", "nearest_atoms_of_the_replaced_atom_Å": {"Se": [2.51, 2.51, 2.51, 2.51]}, "by_charge": {"+1": {"nearest_atoms_Å": {"Se": [2.55, 2.56, 2.57, 2.58]}, "guest_off_its_site_Å": 0.02, "largest_move_of_a_host_atom_Å": 0.08, "the_cell's_moment_μB": 0, "highest_filled_orbital": {"eV": -0.19, "percent_on_the_guest": 0}, "lowest_empty_orbital": {"eV": 3.88, "percent_on_the_guest": 10}}}}}, "structure": {"host": {"relaxed_in": "r²SCAN", "relaxed_by": "our DFT code", "cell": {"a": 11.404}, "sites": [["Mg", "4a", 0, 0, 0], ["Zn", "4b", 0.5, 0.5, 0.5], ["Zn", "24g", 0.0001, 0.25, 0.25], ["Se", "16e", 0.128, 0.128, 0.128], ["Se", "16e", 0.6251, 0.6251, 0.6251]], "starting_structure": "an ordered model of a disordered alloy, made by putting other elements into a structure from the Materials Project or the Crystallography Open Database and relaxing it with the learned potential PET-OMat"}, "defect_in_r²SCAN": {"supercell_vectors_Å": [[0.0, 11.404, 0.0], [-11.404, 0.0, 0.0], [0.0, 0.0, 11.404]], "the_16_nearest_atoms_from_the_guest_by_charge_Å": {"+1": [["Se", 1.49, -1.47, -1.49], ["Se", -1.48, -1.48, 1.48], ["Se", 1.49, 1.5, 1.48], ["Se", -1.48, 1.5, -1.5], ["Zn", -0.03, -2.87, -2.89], ["Zn", 2.89, -2.87, 0.03], ["Zn", 0.04, -2.87, 2.88], ["Zn", -2.88, -2.87, -0.04], ["Zn", 2.88, 0.05, -2.88], ["Zn", -2.88, 0.04, 2.88], ["Zn", 2.89, -0.03, 2.88], ["Zn", -2.88, -0.03, -2.89], ["Zn", -0.03, 2.89, 2.87], ["Zn", 2.88, 2.89, -0.04], ["Zn", -2.88, 2.9, 0.03], ["Zn", 0.05, 2.89, -2.88]]}}}, "notes": {"on all the methods": ["Charges from +1 to −1 were calculated, in a supercell of 64 atoms whose images lie 11.4 Å apart. There, at one mean-value k-point, away from Γ, VASP relaxed 30 defect structures with PBEsol, and then, with r²SCAN, the best at each charge that the defect held. A relaxation stops, often at its first step in the second functional, once it is predicted to gain under 4 meV more in the first or 8 meV in the second (16 after its first step), and that gain is counted. One that runs out of steps may have up to 50 meV left. The size correction (after Kumagai and Oba) uses a static permittivity of 9.2. Of the structures in PBEsol, 16 began from random distortions, at charges of +1 and −1. Where PBEsol left other forms near the best there, the lowest few were relaxed in r²SCAN too. Last, two in PBEsol began from the best structure of a nearby charge. That stage found no clearly lower state that is counted.", "Only the nearest neighbours are listed, so longer bonds may be left out.", "Every value leaves out spin–orbit coupling, which in r²SCAN narrows the host's gap by 0.12 eV (6%).", "The host was relaxed with its symmetry kept. On a coarser k-mesh that both codes took, VASP's gap with the supercell's PAW files differs from our DFT code's in HSE06 by −0.019 eV (−0.7%), and in DD-RSH-CAM by −0.023 eV (−0.7%).", "DD-RSH-CAM's share of exact exchange comes from the electronic permittivity in r²SCAN, and wasn't made self-consistent. Fitted to the screening in the random-phase approximation on r²SCAN's bands, its inverse range is 1.22 Å⁻¹.", "The search can still miss a lower structure. In 91 settled defects of a random sample, twelve further random starting structures at each charge that they held lowered the least energy at some Fermi level by over 0.1 eV in 11, in r²SCAN's first supercell. The median of those falls was 0.4 eV (17% of the gap), and the largest 1.9 eV. Counting unstable charges too, 27 of 424 states fell by over 0.1 eV. This record's values include no such further random structures.", "To scale any error here, 0.1 eV is 4% of this crystal's gap in HSE06. The tests and other runs of ours that the methods' notes cite mostly used earlier builds of the programs."], "on r²SCAN": ["Aligned by the mean electrostatic potential, HSE06's valence-band top lies 0.34 eV below r²SCAN's, and its conduction-band bottom 0.20 eV above r²SCAN's, whose gap is 1.95 eV with the supercell's settings. Unless it is said below, a deep level stays put while those edges move, so its depth changes by that edge's shift.", "With r²SCAN, VASP also relaxed the states that are stable or nearly so in a larger supercell, of 128 atoms whose images lie 16.1 Å apart, and corrected them likewise. That changed their energies by +0.03 eV at +1. The results include those changes, while the structures are the first cell's. Any other charge takes the change of the nearest one that was repeated. Counting from the valence-band top, the first cell alone gave (+1/0) shallow, about 0.023 eV from the conduction-band bottom by a hydrogen-like model.", "The level (+1/0) is shallow: no deeper state of its electron was found by a search that began in PBEsol, and a hydrogen-like model with a calculated band mass of 0.14 free-electron masses binds it by roughly 0.023 eV. No negative state was found to be stable in the gap (though the crossing (+1/−1) lies only 0.23 eV inside the conduction band).", "At a charge of +1, it has 4 Se at 2.56 to 2.59 Å, where Mg had 4 Se at 2.53 Å.", "At a charge of −1 it or the atoms near it can rearrange, but the best such structure that was found misses being stable by 0.49 eV where it comes nearest: it has 3 Se at 2.74 Å and 3 Zn at 3.01 Å, where Mg had 4 Se at 2.53 Å (of which 1 Se is now 3.55 Å away), and lies 1.4 Å off the site.", "These energies put the crystal 8 meV per atom above its competing phases of other formulas, which is within the functional's error, so it is taken as level with them, which narrows the chemical potentials' range or fixes them.", "With the Fermi level less than 1.35 eV above the valence-band top its energy is below zero, so it would form until it had pushed the Fermi level back.", "HSE06 often makes so wide a gap too narrow, by a few tenths of an eV or, in the widest, by over 2 eV, so levels may lie further from one edge or both than is given, and one just inside the true gap may be missed. The edges' error also passes into the formation energies of charged states, and of those with a shallow or localised carrier.", "The chemical potentials rest on energies at 0 K in r²SCAN, by our DFT code, of the elements, the host and any competing phases, each relaxed within its symmetry and searched for lower magnetic states in small cells. Those phases were picked from lists of known and predicted crystals by earlier calculations and learned potentials' estimates, so one may have been missed. Unmeasured cells that seem to be only the host with a little of the guest weren't counted.", "The formation energy depends only on the difference between the two chemical potentials, and other pairs may give the same."], "on HSE06": ["Our DFT code then relaxed the perfect cell and three of the defect's structures in HSE06, on the same lattice. The perfect cell's atoms hardly moved. The valence-band top and the gap of 2.50 eV are HSE06's by our DFT code for the crystal's own cell, whose atoms were relaxed likewise, but on a k-mesh and with its symmetry kept. That hardly changed the gap.", "At each structure's end our DFT code searched for a lower electronic state, with the net spin free. The atoms were held in that search, so it can miss a state that is lower only once they have moved. For the states that count it found none more than 0.03 eV lower.", "With r²SCAN, VASP also relaxed the states that are stable or nearly so in a larger supercell, of 128 atoms whose images lie 16.1 Å apart, and corrected them likewise. That changed their energies by +0.03 eV at +1. HSE06 wasn't run in that cell, and its energies at those charges are given the same changes. Any other charge takes the change of the nearest one that was repeated.", "As the Fermi level rises through the gap, the defect's charge goes from +1 to 0. (+1/0) is shallow: no deeper state of its electron was found, and a hydrogen-like model with a calculated band mass of 0.14 free-electron masses binds it by roughly 0.023 eV. No negative state was found to be stable in the gap (though the crossing (+1/−1) lies only 0.30 eV inside the conduction band).", "Counting from the valence-band top, the study from r²SCAN's energies, in the same gap, has (+1/0) shallow, about 0.023 eV from the conduction-band bottom by a hydrogen-like model.", "At a charge of +1, it has 4 Se at 2.57 Å, where Mg had 4 Se at 2.53 Å.", "At a charge of −1 it can rearrange, but the best such structure that was found misses being stable by 0.62 eV where it comes nearest: it has 3 Se at 2.72 Å and 3 Zn at 3.02 Å, where Mg had 4 Se at 2.53 Å (of which 1 Se is now 3.50 Å away), and lies 1.4 Å off the site.", "The defect's own relaxation in HSE06 gained 0.01 eV at +1, 0.04 eV at 0 and 0.01 eV at −1.", "A shallow level's depth isn't the hybrid's own, since the model takes the mass and permittivity that the study in r²SCAN used. HSE06 often makes so wide a gap too narrow, by a few tenths of an eV or, in the widest, by over 2 eV, so levels may lie further from one edge or both than is given, and one just inside the true gap may be missed."], "on DD-RSH-CAM": ["Our DFT code then relaxed the perfect cell and three of the defect's structures in DD-RSH-CAM, on the same lattice. The perfect cell's atoms moved by up to 0.01 Å, which gained 0.02 eV, and the defect's structures were given the same moves beforehand. The valence-band top and the gap of 3.20 eV are DD-RSH-CAM's by our DFT code for the crystal's own cell, whose atoms were relaxed likewise, but on a k-mesh and with its symmetry kept. That hardly changed the gap. DD-RSH-CAM's share of exact exchange falls from 100% at short range to 16% at long range, which is the inverse of the crystal's electronic permittivity, and is half way between at 0.4 Å.", "At each structure's end our DFT code searched for a lower electronic state, with the net spin free. The atoms were held in that search, so it can miss a state that is lower only once they have moved. For the states that count it found none more than 0.03 eV lower.", "With r²SCAN, VASP also relaxed the states that are stable or nearly so in a larger supercell, of 128 atoms whose images lie 16.1 Å apart, and corrected them likewise. That changed their energies by +0.03 eV at +1. DD-RSH-CAM wasn't run in that cell, and its energies at those charges are given the same changes. Any other charge takes the change of the nearest one that was repeated.", "As the Fermi level rises through the gap, the defect's charge goes from +1 to 0. (+1/0) is shallow: no deeper state of its electron was found, and a hydrogen-like model with a calculated band mass of 0.14 free-electron masses binds it by roughly 0.023 eV. No negative state was found to be stable in the gap (though −1 misses by only 0.01 eV).", "Counting from the valence-band top, the study from r²SCAN's energies, in HSE06's gap of 2.5 eV, has (+1/0) shallow, about 0.023 eV from the conduction-band bottom by a hydrogen-like model.", "At a charge of +1, it has 4 Se at 2.55 to 2.58 Å, where Mg had 4 Se at 2.52 Å.", "At a charge of −1 it can rearrange, but the best such structure that was found misses being stable by 0.01 eV where it comes nearest: it has 3 Se at 2.72 Å and 3 Zn at 3.03 Å, where Mg had 4 Se at 2.52 Å (of which 1 Se is now 3.45 Å away), and lies 1.3 Å off the site.", "The defect's own relaxation in DD-RSH-CAM gained 0.01 eV at +1, 0.07 eV at 0 and 0.01 eV at −1.", "A shallow level's depth isn't the hybrid's own, since the model takes the mass and permittivity that the study in r²SCAN used."]}, "run_times": ["HSE06 single point, with a search for lower states, in our DFT code (64 atoms): 235 s on 8 vCPUs (AMD EPYC).", "HSE06 relaxation, with a search for lower states, in our DFT code, 4 runs (64 atoms): 91 to 543 s each on 8 vCPUs (AMD EPYC, Intel Xeon).", "HSE06 band edges of the host in our DFT code (16 atoms): 20 s on 16 vCPUs (AMD EPYC).", "HSE06 relaxation of the host's own cell in our DFT code (16 atoms): 105 s on 8 vCPUs (Intel Xeon).", "HSE06 band edges of the host in our DFT code (16 atoms): 64 s on 8 vCPUs (AMD EPYC).", "DD-RSH-CAM single point, with a search for lower states, in our DFT code (64 atoms): 280 s on 8 vCPUs (AMD EPYC).", "DD-RSH-CAM relaxation, with a search for lower states, in our DFT code, 4 runs (64 atoms): 210 to 712 s each on 8 vCPUs (AMD EPYC).", "DD-RSH-CAM band edges of the host in our DFT code (16 atoms): 48 s on 16 vCPUs (AMD EPYC).", "DD-RSH-CAM relaxation of the host's own cell in our DFT code (16 atoms): 224 s on 8 vCPUs (Intel Xeon).", "DD-RSH-CAM band edges of the host in our DFT code (16 atoms): 260 s on 8 vCPUs (Intel Xeon).", "HSE06 single point of a reference in our DFT code, 2 runs (1 to 2 atoms): 15 to 17 s each on 8 vCPUs (AMD EPYC).", "r²SCAN single point, with a search for lower states, in our DFT code, 2 runs (64 atoms): 57 to 59 s each on 8 vCPUs (AMD EPYC).", "r²SCAN single point of a reference in our DFT code, 2 runs (1 to 2 atoms): 3 to 12 s each on 8 vCPUs (AMD EPYC, Intel Xeon)."]}